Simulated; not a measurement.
{"formula": "Cs2LiWF6", "space_group": "Pmmn", "property": "electric field gradients and quadrupole couplings", "method": {"name": "r²SCAN+U (U = 3 eV on W)", "program": "dft", "known_error": "In our tests on 74 crystals, none a known magnet or with a U, 83 quadrupole couplings lay typically 10% from the measured ones, but small ones can be far off, and in four salts with nearly degenerate d orbitals Fe's Mössbauer splittings were mostly 1.6 to 3 times too large."}, "notes": ["The gradients are for atoms at rest. Vzz is the tensor's principal value of largest size. A coupling is the size of eQVzz/h, for the isotope's tabulated quadrupole moment Q (Stone, IAEA, INDC(NDS)-0833, 2021). A site's number counts its element's sites in the structure's order.", "Spin–orbit coupling is left out, which can move the gradients at and beside W. In our tests it moved some heavy elements' by next to nothing, and Bi's in Bi₂Se₃ by over half.", "We haven't compared a gradient at W with measurement, so the known error doesn't cover it.", "The gradients are those of the magnetic state, whose order, uneven filling of the orbitals or slight distortion can give a site a gradient or an asymmetry that the structure's symmetry forbids. Where it makes a site's atoms differ, the largest is given. An NQR line leaves out the hyperfine field of that order, which would split it.", "The remaining notes are on the crystal's structure and ground state.", "The gap in r²SCAN+U may be too narrow, but a U on Mo or W can also open a gap in a crystal that is really a metal.", "The magnetic orders were compared without spin–orbit coupling, which is strong on W, and can change which is lowest.", "r²SCAN+U can choose the wrong magnetic order, or give one to a crystal that really has none."], "caution": "Some of these results are doubtful; see the notes after them.", "values": {"sites": {"Cs": {"Vzz_1e21_V_per_m2": 2.41, "asymmetry": 0.9, "isotope": "133Cs", "quadrupole_coupling_size_MHz": 0.2, "highest_NQR_line_MHz": 0.039}, "Li": {"Vzz_1e21_V_per_m2": 0.159, "asymmetry": 0.64, "Vzz_axis": "along c", "isotope": "7Li", "quadrupole_coupling_size_MHz": 0.153, "highest_NQR_line_MHz": 0.082}, "W": {"Vzz_1e21_V_per_m2": 2.84, "asymmetry": 0.22}, "F1": {"Vzz_1e21_V_per_m2": 9.06, "asymmetry": 0.04}, "F2": {"Vzz_1e21_V_per_m2": 8.54, "asymmetry": 0.17}, "F3": {"Vzz_1e21_V_per_m2": 8.37, "asymmetry": 0.03}}}, "structure": {"origin_choice": 2, "cell": {"a": 6.391, "b": 8.043, "c": 6.664}, "sites": [["Cs", "4e", 0.25, 0.5081, 0.2242], ["Li", "2a", 0.25, 0.25, 0.6494], ["W", "2b", 0.25, 0.75, 0.7202], ["F", "4e", 0.25, 0.011, 0.7225], ["F", "4f", 0.5055, 0.25, 0.4933], ["F", "4f", 0.5282, 0.25, 0.0562]], "relaxed_in": "r²SCAN+U (U = 3 eV on W)", "starting_structure": "a calculated one from the Alexandria database"}, "ground_state": {"method": "r²SCAN+U", "program": "dft", "energy_above_hull_meV_per_atom": 39, "magnetic_order": "ferromagnetic", "kind_of_order_is_decided_in_this_method": false}, "notes_on_the_results": {"notes": ["Where the asymmetry is near 1, Vzz's sign and axis say little.", "The remaining notes are on the crystal's structure and ground state.", "The lowest calculated mixture of competing phases rests on the fitted energy of W, with which that metal's compounds are usually off by 0.1 eV for each of its atoms, and seldom by over 0.3. Alloys and other metal-rich compounds of W are left out in r²SCAN+U, and one of them might lower the mixture.", "The magnetic order is undecided, since the lowest states are too close to rank with confidence.", "The gap depends on the order: in r²SCAN+U and on the same k-points, another state, with opposed spins and no net moment, has a gap that is 0.26 eV wider."]}, "run_times": {"this_property": ["r²SCAN+U single point with electric field gradients (20 atoms, 120 k-points, spin-polarised): 21 s on 16 vCPUs (AMD EPYC)."]}}